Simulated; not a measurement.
{"material": "amorphous Hf₇₀Al₂₂Zr₈ oxynitride with 30% N", "nominal_atomic_percent": {"Al": 8.32, "Hf": 26.48, "N": 18.65, "O": 43.52, "Zr": 3.03}, "how_its_cells_were_made": "The learned potential PET-MAD-S 1.6 cooled 6 melts of about 98 atoms (starting temperature 4300 to 4400 K) at 94 to 97 K/ps, with its pressure corrected to DFT's, to 45% of their starting temperature, and then to 300 K in a few ps. VASP, in r²SCAN+rVV10 without spin, then relaxed each glass's atoms and volume at 0 K. Springs kept the hot anions from pairing. So fast a quench leaves more disorder than a real glass has, and the composition may really crystallise or unmix.", "cell": "Number 5 of 6. One cell's values scatter about the glass's.", "atoms_in_the_cell": {"Al": 8, "Hf": 25, "N": 18, "O": 41, "Zr": 3}, "structure": {"method": "A learned potential's quench, last relaxed in r²SCAN+rVV10 by our DFT code.", "cubic_cell_side_angstrom": 10.594, "positions_angstrom": {"Al": [[2.19, 1.41, 7.08], [7.01, 0.65, 4.43], [10.23, 8.11, 10.22], [9.94, 4.01, 9.7], [0.82, 5.88, 4.7], [1.68, 9.9, 3.84], [1.27, 2.68, 0.92], [1.59, 3.62, 8.31]], "Hf": [[4.25, 2.06, 9.81], [3.84, 1.09, 2.12], [7.0, 2.09, 7.8], [7.01, 1.16, 1.57], [7.47, 8.21, 1.59], [5.25, 6.89, 0.08], [4.84, 9.81, 9.7], [7.35, 7.62, 8.42], [4.67, 2.58, 4.76], [6.08, 5.89, 3.23], [10.39, 6.81, 7.29], [9.99, 0.48, 2.38], [7.29, 4.3, 10.51], [3.06, 4.89, 2.35], [10.12, 0.95, 9.42], [4.15, 8.47, 3.68], [3.62, 5.78, 5.13], [2.02, 8.96, 6.95], [10.52, 6.01, 1.5], [0.92, 2.68, 4.53], [5.06, 4.82, 8.02], [9.95, 10.51, 6.15], [8.78, 3.41, 2.83], [8.33, 4.79, 5.78], [2.5, 6.48, 9.65]], "N": [[3.08, 9.85, 2.52], [0.6, 2.69, 9.72], [5.54, 1.35, 3.24], [8.16, 6.73, 6.6], [6.51, 8.51, 10.2], [2.85, 9.21, 5.13], [5.29, 0.73, 0.56], [5.69, 3.4, 9.31], [3.05, 6.68, 3.28], [9.23, 4.59, 0.71], [6.32, 1.54, 5.92], [0.98, 0.11, 7.5], [0.44, 0.61, 4.49], [8.29, 1.53, 3.29], [5.33, 6.94, 4.94], [4.67, 4.43, 3.61], [1.1, 7.32, 0.39], [5.52, 0.76, 8.43]], "O": [[1.25, 2.88, 6.6], [2.87, 2.25, 8.42], [6.43, 8.86, 7.18], [9.58, 3.35, 4.79], [3.15, 2.7, 0.91], [1.34, 4.52, 1.26], [9.3, 7.78, 8.79], [7.56, 4.72, 3.95], [3.77, 5.59, 0.59], [10.31, 6.07, 3.4], [0.1, 2.67, 2.52], [3.58, 1.26, 6.01], [9.12, 7.46, 0.84], [6.65, 5.84, 1.2], [0.29, 5.11, 8.63], [2.88, 2.21, 3.66], [1.12, 0.9, 1.27], [3.59, 8.2, 10.51], [5.44, 7.78, 2.09], [3.75, 9.44, 7.88], [8.08, 9.97, 2.0], [10.53, 8.59, 6.23], [3.04, 0.12, 10.27], [6.89, 4.07, 6.95], [4.44, 6.67, 8.71], [6.69, 5.87, 9.2], [2.92, 4.75, 8.62], [1.87, 4.52, 4.27], [8.84, 0.9, 7.77], [7.07, 3.17, 1.53], [8.45, 3.32, 9.03], [0.07, 9.77, 10.23], [5.77, 9.66, 4.65], [1.42, 7.6, 8.35], [0.48, 9.34, 2.59], [8.23, 9.98, 5.15], [7.64, 7.4, 3.45], [8.94, 1.21, 0.46], [4.27, 4.17, 6.26], [1.85, 6.66, 5.95], [10.29, 5.35, 5.98]], "Zr": [[7.18, 8.14, 5.29], [5.01, 10.43, 6.53], [1.93, 9.42, 0.8]]}}, "density": {"method": "The volume that VASP's r²SCAN+rVV10 gave after the learned potential's quench.", "known_error": "It was 4% from the measured density (root mean square) in 45 oxide glasses and dense films.", "g_per_cm3": 8.18}, "thermal_conductivity": {"method": "Calculated by the harmonic theory of Allen and Feldman, in r²SCAN+rVV10 without spin, by our plane-wave PAW DFT code. That relaxed the cell's atoms again at its volume, to 0.003 eV/Å, and found its force constants by perturbation theory, at 500 eV and Γ. They were interpolated to 4×4×4 wavevectors, with the long-ranged forces of the Born charges. A mode's diffusivity sums its couplings to the others by the heat flux, and we gave that sum's delta function a Gaussian's standard deviation of 1.3 meV, which is four spacings of the lower half of the modes. The modes have Bose–Einstein statistics, and the structure is frozen at every temperature. Anharmonicity, the long free paths of sound waves, any electrons' heat and a film's interfaces are left out.", "known_error": "It usually reads low, and it failed its check on films. For about 55 bulk oxide glasses at room temperature, it gave a median 0.8 of the measured value, and 0.65 to 1.1 for eight in ten. About a quarter of those were measured as diffusivities, which we multiplied by our own heat capacities. For 19 oxide and nitride films the median was 0.8 too, but that range was 0.5 to 1.6, and it predicted the changes between one laboratory's films no better than assuming none. In–Zn and In–Ga–Zn oxides read 0.45 to 0.75, and no oxide of Hf or Zr could be checked. Other temperatures are nearly unchecked, and the cold values can be much lower still, as Si₃N₄'s was at 100 K.", "at_300_k_w_per_m_k": 0.787, "along_x_y_and_z_at_300_k_w_per_m_k": [0.804, 0.763, 0.793], "by_temperature_w_per_m_k": {"100 K": 0.38, "150 K": 0.524, "200 K": 0.638, "250 K": 0.723, "300 K": 0.787, "400 K": 0.868, "500 K": 0.915, "600 K": 0.943}}, "dielectric_response": {"method": "Perturbation theory in r²SCAN+rVV10 by our DFT code, on a shifted 2×2×2 mesh, with the ions' part from the harmonic modes at Γ. One soft mode can dominate that part in a cell.", "known_error": "These weren't themselves checked against measurements. In 356 oxide cells both constants were a median 2% above those of a method in VASP, whose static constant erred by about 25% against measured oxides. That one was 1.6 to 1.8 times too high for five of nine films with much La or Zr, and only 0.4 to 0.6 of the four highest measured constants, those of Nb₂O₅, SrTa₂O₆, LaLuO₃ and a bismuth borate.", "electronic_dielectric_constant": 4.94, "static_dielectric_constant": 21.7, "mean_born_charges_e": {"Al": 2.94, "Hf": 4.83, "N": -3.1, "O": -2.52, "Zr": 4.97}}, "run_times": ["r²SCAN+rVV10 relaxation, perturbation theory with a field and Allen–Feldman sums in our DFT code (95 atoms): 645 s on 16 vCPUs (AMD EPYC)."]}